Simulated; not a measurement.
{"formula": "Fe2ZrO5", "space_group": "Cmcm", "property": "refractive index and optical absorption", "method": {"name": "r²SCAN+U by independent particles, moved to HSE06's gap, without excitons, local fields, phonons or spin–orbit coupling", "program": "dft", "known_error": "We have no test on magnets, and in our tests on 54 other crystals with direct gaps over 1.2 eV, it missed the refractive index measured below the gap by 3% on average."}, "notes": ["In a magnet one shift for all transitions is crude, and those within an ion's own shell, which colour many such crystals, are missing. Its magnetic order, with its orbitals, has less symmetry than the given structure, and so adds to any difference between polarisations. Domains, or warmth, would average that part out.", "The onsets share the error of HSE06's gap. In our tests on 44 magnetic insulators of 3d metals, HSE06 missed the measured gap, mostly an edge of absorption, by 0.7 eV on average, and was usually too wide.", "The remaining notes are on the crystal's structure and ground state.", "In our tests on oxides, the gap in r²SCAN with a U missed measured ones by 0.5 eV on average, and was about as often too wide as too narrow.", "r²SCAN+U can choose the wrong magnetic order, or give one to a crystal that really has none."], "caution": "Some of these results are doubtful; see the notes after them.", "values": {"refractive_index_at_long_wavelengths": 2.09, "electronic_permittivity": 4.38, "refractive_index_at_589_nm": 2.17, "refractive_index_at_589_nm_by_polarisation": {"along a": 2.19, "along b": 2.16, "along c": 2.15}, "birefringence_at_long_wavelengths": 0.018, "birefringence_at_589_nm": 0.035, "abbe_number": 19, "onset_of_direct_absorption_at_1_per_μm_eV": 3.74, "onset_above_band_gap_eV": 0.06, "onset_of_direct_absorption_at_10_per_μm_eV": 3.97, "direct_absorption_at_589_nm_per_μm": 0, "efficiency_of_an_ideal_solar_cell_0.5_μm_thick_by_direct_absorption_percent": 0.4}, "structure": {"cell": {"a": 3.797, "b": 10.041, "c": 10.428}, "sites": [["Fe", "8f", 0, 0.1363, 0.0547], ["Zr", "4c", 0, 0.8099, 0.25], ["O", "4c", 0, 0.2308, 0.25], ["O", "8f", 0, 0.045, 0.6159], ["O", "8f", 0, 0.3076, 0.5697]], "relaxed_in": "r²SCAN+U (U = 2.5 eV on Fe)", "starting_structure": "a calculated one from the Open Quantum Materials Database"}, "ground_state": {"method": "r²SCAN+U", "program": "dft", "energy_above_hull_meV_per_atom": 72, "magnetic_order": "antiferromagnetic"}, "notes_on_the_results": {"notes": ["Every transition is moved up by 1.04 eV, which makes the least direct gap 3.71 eV, as in HSE06. The band gap in HSE06 is 3.68 eV, and without phonons nothing is absorbed between the two.", "The transition across r²SCAN+U's least direct gap is forbidden or nearly so: its Kane energy 2|p|²/m is under 0.01 eV. The first transition at that point whose mean Kane energy is 1 eV or more lies 2.25 eV higher.", "Some polarisation reaches 1 per μm at 3.72 eV, and at 3.94 eV all of them do, a spread of 0.22 eV. By axis, it is first reached at 3.74 eV along a, 3.73 eV along b and 3.94 eV along c.", "Up to 11 eV, the mean ε₂, smoothed by 0.1 eV, has peaks of 5.3 at 5.3 eV, 4.7 at 6.1 eV, 4.0 at 7.4 eV and 4.3 at 10.2 eV.", "The order of its spins splits polarisations that the given structure makes alike, so the spread of the onsets is unsure, and the birefringence may owe something to that order.", "The remaining notes are on the crystal's structure and ground state.", "In its magnetic order, a distortion strains the crystal by up to 0.2%, which is averaged out in the structure that is given."]}, "run_times": {"this_property": ["HSE06 single point with band energies (32 atoms, 24 k-points, bands at 6 k-points, spin-polarised): 1.8 min on 16 vCPUs (AMD EPYC).", "r²SCAN+U single point with independent-particle optics (32 atoms, 108 k-points, 297 bands, k·p interpolation between the k-points, spin-polarised): 3.4 min on 16 vCPUs (AMD EPYC).", "r²SCAN+U single point with independent-particle optics (32 atoms, 108 k-points, 1 k-point for the optics, 109 empty bands, spin-polarised): 90 s on 16 vCPUs (AMD EPYC).", "Together these used 1.8 vCPU-hours."]}}